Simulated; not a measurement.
{"formula": "MgMnVO4", "space_group": "C222_1", "property": "refractive index and optical absorption", "method": {"name": "r²SCAN+U by independent particles, moved to HSE06's gap, without excitons, local fields, phonons or spin–orbit coupling", "program": "dft", "known_error": "We have no test on magnets, and in our tests on 54 other crystals with direct gaps over 1.2 eV, it missed the refractive index measured below the gap by 3% on average."}, "notes": ["The onsets share the error of HSE06's gap. In our tests on 44 magnetic insulators of 3d metals, HSE06 missed the measured gap, mostly an edge of absorption, by 0.7 eV on average, and was usually too wide.", "The remaining notes are on the crystal's structure and ground state.", "In our tests on oxides, the gap in r²SCAN with a U missed measured ones by 0.5 eV on average, and was about as often too wide as too narrow.", "r²SCAN+U can choose the wrong magnetic order, or give one to a crystal that really has none.", "With a U, an order of the d orbitals can distort a crystal far more than it really does."], "caution": "Some of these results are doubtful; see the notes after them.", "values": {"refractive_index_at_long_wavelengths": 2.15, "electronic_permittivity": 4.64, "refractive_index_at_589_nm": 2.29, "refractive_index_at_589_nm_by_polarisation": {"along a": 2.52, "along b": 2.2, "along c": 2.14}, "birefringence_at_long_wavelengths": 0.263, "birefringence_at_589_nm": 0.377, "abbe_number": null, "onset_of_direct_absorption_at_1_per_μm_eV": 2.68, "onset_above_band_gap_eV": 0.01, "onset_of_direct_absorption_at_10_per_μm_eV": 3.19, "direct_absorption_at_589_nm_per_μm": 0, "efficiency_of_an_ideal_solar_cell_0.5_μm_thick_by_direct_absorption_percent": 9.0}, "structure": {"cell": {"a": 8.303, "b": 8.592, "c": 8.548}, "sites": [["Mg", "8c", 0.1277, 0.1273, 0.1281], ["Mn", "4a", 0.7525, 0, 0], ["Mn", "4b", 0, 0.7533, 0.25], ["V", "8c", 0.1245, 0.3726, 0.3785], ["O", "8c", 0.1061, 0.3699, 0.1411], ["O", "8c", 0.1174, 0.1482, 0.3682], ["O", "8c", 0.1233, 0.3898, 0.6045], ["O", "8c", 0.1542, 0.1127, 0.8782]], "relaxed_in": "r²SCAN+U (U = 1.7 eV on Mn and 1 eV on V)", "starting_structure": "a guess, made by putting other elements into another crystal's structure, and relaxing or resizing it with learned potentials"}, "ground_state": {"method": "r²SCAN+U", "program": "dft", "energy_above_hull_meV_per_atom": 0, "magnetic_order": "antiferromagnetic"}, "notes_on_the_results": {"notes": ["Every transition is moved up by 1.38 eV, which makes the least direct gap 2.68 eV, as in HSE06. That is also its band gap, to within 0.02 eV.", "The transition across r²SCAN+U's least direct gap is weak: its Kane energy 2|p|²/m is 0.03 eV, as a mean over polarisations (0.08 along a, 0.02 along b and 0.00 along c). That is summed over the 2 transitions within about 0.03 eV of the lowest. No transition at that point up to 3.0 eV higher has a mean Kane energy of 1 eV.", "The polarisations' onsets lie close together: their spread, from where one reaches 1 per μm to where all do, is 0.03 eV.", "Up to 10 eV, the mean ε₂, smoothed by 0.1 eV, has peaks of 3.8 at 3.6 eV, 3.9 at 6.1 eV and 4.8 at 8.2 eV.", "The mean index rises by 0.1855 from 656 to 486 nm, for an Abbe number of 7.0, which doesn't count, since the crystal absorbs at or near those wavelengths.", "Sunlight (AM1.5G) offers 4.3 mA/cm² above the band gap of 2.67 eV, of which a film 500 nm thick on a mirror, with no reflection at its front, absorbs 4.2. With only the radiative loss of a perfect absorber with that gap, a film's efficiency would be 9.0%. That is as uncertain as the absorption near the edge.", "The shift exceeds the gap that it corrects, so the strength of the absorption near the edge is uncertain. Where that absorption is strong, the index is uncertain too, even at long wavelengths. In a magnet one shift for all transitions is crude, and those within an ion's own shell, which colour many such crystals, are missing.", "The order of its spins splits polarisations that the given structure makes alike, so the spread of the onsets is unsure, and the birefringence may owe something to that order.", "The remaining notes are on the crystal's structure and ground state.", "The crystal's relaxation began in space group P4_122 with 28 atoms in the primitive cell, and didn't keep that symmetry."]}, "run_times": {"this_property": ["HSE06 single point with band energies (56 atoms, 12 k-points, bands at 8 k-points, spin-polarised): 3.1 min on 32 vCPUs (AMD EPYC).", "r²SCAN+U single point with independent-particle optics (56 atoms, 96 k-points, 471 bands, k·p interpolation between the k-points, spin-polarised): 11 min on 16 vCPUs (AMD EPYC).", "r²SCAN+U single point with independent-particle optics (56 atoms, 96 k-points, 1 k-point for the optics, 148 empty bands, spin-polarised): 13 min on 16 vCPUs (AMD EPYC).", "Together these used 8.1 vCPU-hours."]}}